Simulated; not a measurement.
{"formula": "ScInO3", "space_group": "R-3", "property": "point defect", "of": {"defect": "Cl on O's site"}, "method": {"name": "r²SCAN supercell at one k-point, searched from several starting structures in PBEsol, relaxed in VASP, given its energies by single points in our DFT code, corrected for its size, and set against HSE06's band edges", "program": "VASP 6.6.1 for the supercells' structures, with our DFT code for their energies, our DFT code for the band edges and the permittivity, and pydefect 0.10.1 for the correction", "known_error": "Twenty donors' levels were 0.15 eV from measured ones on average, but the seven deeper than 0.1 eV were 0.4 off and the worst 1.4; formation energies were 0.5 eV off for Schottky and Frenkel pairs, nearly all in halides, and a like calculation of neutral oxygen vacancies was 0.8 eV off. All those tests but the oxygen vacancies' had VASP's energies for the supercells, and not our DFT code's. The cells weren't relaxed again in our DFT code, which would usually change the energies only slightly."}, "notes": ["Charges from +1 to −1 were calculated, in a supercell of 60 atoms whose images lie 9.6 Å apart. There, at one mean-value k-point, away from Γ, VASP relaxed eleven defect structures with PBEsol, and then, with r²SCAN, the best at each charge that the defect held. A relaxation stops, often at its first step in the second functional, once it is predicted to gain under 4 meV more in the first or 8 meV in the second, and that gain is counted. One that runs out of steps may have up to 50 meV left. The size correction (after Kumagai and Oba) uses a static permittivity of 14.4 to 16.0 by axis.", "The remaining notes are on the crystal's structure and ground state.", "The gap in r²SCAN is typically 20 to 30% too narrow, by our tests."], "caution": "Some of these results are doubtful; see the notes after them.", "values": {"host_band_gap_eV": 4.88, "stable_charges": null, "transition_levels": [{"charges": "+1/0", "above_valence_band_eV": null, "below_conduction_band_eV": null}, {"charges": "0/-1", "above_valence_band_eV": null, "below_conduction_band_eV": null}], "formation_energy_with_fermi_level_at_valence_band_top_eV": {"+1": -1.11, "0": null, "-1": 8.36}, "formation_energy_with_fermi_level_in_mid_gap_eV": 1.32, "growth_for_these_energies": {"favours_the_defect": "most", "chemical_potentials_from_elements_at_0_K_eV": {"Cl": -1.86, "O": -3.0}, "in_equilibrium_with": ["the phases into which the crystal would decompose, in its place", "solid In₂O₃ from the Materials Project", "solid In₇Cl₉ from the Materials Project", "solid InOCl from the Materials Project"]}, "unpaired_electrons": {"+1": 0, "0": 1, "-1": 0}}, "structure": {"cell": {"a": 5.418, "c": 14.408}, "sites": [["Sc", "6c", 0, 0, 0.1455], ["In", "6c", 0, 0, 0.3579], ["O", "18f", 0.0082, 0.3029, 0.7519]], "relaxed_in": "r²SCAN", "starting_structure": "a calculated one from the Open Quantum Materials Database"}, "ground_state": {"method": "r²SCAN", "program": "our DFT code", "energy_above_hull_meV_per_atom": 37, "magnetic_order": "none"}, "notes_on_the_results": {"notes": ["Aligned by the mean electrostatic potential, HSE06's valence-band top lies 0.70 eV below r²SCAN's, and its conduction-band bottom 0.27 eV above r²SCAN's, whose gap is 3.91 eV with the supercell's settings. Unless it is said below, a deep level stays put while those edges move, so its depth changes by that edge's shift.", "The formation energies and levels are from single points in our DFT code with r²SCAN, at the same k-point, on the structures that VASP relaxed: the perfect cell's and the defect's at charges of +1 and −1, and also as the trapped electron distorts it. The elements' energies are our DFT code's too, as the chemical potentials are. The structures, the spins, the orbitals that decide which states count and the relaxation that follows a capture are VASP's. So are r²SCAN's own gap and band edges above.", "The charges' crossing (+1/−1) lies 4.74 eV above the valence-band top.", "At a charge of +1, it has 2 Sc at 2.38 to 2.53 Å and 2 In at 2.39 to 2.56 Å, where O had 2 Sc at 2.07 to 2.19 Å and 2 In at 2.13 to 2.26 Å. At a charge of −1, it has 2 Sc at 2.39 to 2.51 Å and 2 In at 2.41 to 2.76 Å, where O had 2 Sc at 2.07 to 2.19 Å and 2 In at 2.13 to 2.26 Å. At a charge of 0 the defect has the localised electron. 39% of its orbital is on one In, with 28% in all on three O nearby. The In's 5 bonds to O, of 2.05 to 2.30 Å, lengthen by between 0.10 and 0.24 Å, and its bond to Cl, of 2.56 Å, lengthens by 0.10 Å. The In moves 0.23 Å relative to those neighbours.", "These energies put the crystal 37 meV per atom above its competing phases of other formulas, so it is taken as level with them, which narrows the chemical potentials' range or fixes them.", "The following capture's numbers are only for information, and aren't settled, since the energy of one of its two charges isn't. At a charge of 0 the defect can capture a hole from the valence-band top, which frees 4.62 eV. The atoms then move, by 2.8 amu^½ Å in mass-weighted distance, and give 1.13 eV to phonons, so the emission peaks at 3.49 eV. Of that relaxation, 0.33 eV is the correction for the cell's size, mostly for the ions' polarisation beyond it. The motion and its forces are only those within the cell. By the forces that set off that motion, the phonons' mean energy is 56 meV, and so the Huang–Rhys factor is 20. That makes the band 0.60 eV wide at half its height in the cold, and 0.67 eV at 300 K. The two states' parabolas cross 2.7 eV up, which is the classical barrier to capture without light. Any error in HSE06's gap passes into these energies.", "At a charge of 0 the electron is loosely trapped. In our tests such ones came out up to 1.1 eV deeper than in HSE06, so that charge's energy and levels aren't settled.", "These numbers aren't settled, and are only for information. The charges that came out stable are +1, 0 and −1. With the Fermi level at the valence-band top, the formation energy came out at 3.51 eV at a charge of 0. A localised carrier's energy is from an orbital of the distorted cell without it, and moves with its band edge from r²SCAN to HSE06. Counted from the valence-band top, the runs put the level (+1/0) at 4.62 eV and the level (0/−1) at 4.86 eV.", "Cl₂ and O₂ are taken as no richer than at 1000 K and 1 bar, and all else is at 0 K. With the Fermi level less than 1.11 eV above the valence-band top its energy is below zero, so it would form until it had pushed the Fermi level back. The supercell's shape and volume were held, and the strain around this Cl reaches its images, so the formation energies may be too high or too low.", "Only the nearest neighbours are listed, so longer bonds may be left out. HSE06 often makes so wide a gap too narrow, by a few tenths of an eV or, in the widest, by over 2 eV, so levels may lie further from one edge or both than is given, and one just inside the true gap may be missed. The edges' error also passes into the formation energies of charged states, and of those with a shallow or localised carrier."]}, "run_times": {"this_property": ["Our DFT code, r²SCAN single point, 5 runs: from 6 s (10 atoms, 98 k-points) to 17 s (60 atoms, 1 k-point, charged cell) on 4 vCPUs (Intel Xeon), summing to 63 s.", "Our DFT code, HSE06 single point with band energies (10 atoms, 50 k-points, bands at 2 k-points): 25 s on 16 vCPUs (AMD EPYC).", "Our DFT code, r²SCAN single point with band energies, 2 runs (10 atoms, 196 k-points): 4 s (bands at 4 k-points) and 20 s (bands at 16 k-points) on 4 vCPUs.", "Our DFT code, r²SCAN DFPT Γ-point phonons, permittivity and Born charges with their ground state (10 atoms, 98 k-points, further k-points of its own for the field's response): 34 s on 4 vCPUs (Intel Xeon Platinum 8488C).", "pydefect, finite-size charge corrections, 15 runs: 2 to 3 s each on 4 vCPUs, summing to 34 s.", "Its runs, timed or not, include those on the perfect crystal, and any on an element, but not those behind its hull of competing phases."]}}